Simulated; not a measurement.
{"defect": "a vacancy of O", "passivant": "F", "place": "5.6 Å into the amorphous SiO₂ from interface 1, amorphous InGaZnO₄ under amorphous SiO₂", "stack": "amorphous SiO₂ on amorphous InGaZnO₄", "series": ["the passivants of one O vacancy (at O238, a vacancy of O) in a stack of amorphous SiO₂ on amorphous InGaZnO₄, by the passivant", "F at the O vacancy of amorphous SiO₂ in a stack of amorphous SiO₂ on amorphous InGaZnO₄, by its depth at interface 1, amorphous InGaZnO₄ under amorphous SiO₂"], "model": "The clean cell has 245 atoms and is 11.0 × 11.0 Å in the plane. It repeats 14 Å of amorphous InGaZnO₄ and 12 Å of amorphous SiO₂, with no vacuum. The periodic stack has 14 Å of amorphous InGaZnO₄ and 12 Å of amorphous SiO₂, with two abrupt interfaces and no hydrogen. Both glasses were melted and quenched together, with walls to keep their cations from mixing, on the learned potential NEP89, and then annealed on the learned potential PET-MAD, while a restraint kept the layers from polarising along the normal. This one was chosen from 8 that r²SCAN relaxed, by their energies, gaps, built-in fields and odd coordinations. r²SCAN aged it by keeping whichever of 644 local disturbances lowered it, and relaxed its atoms and its period at a fixed area. The disorder of so small a cell leaves a built-in field of about 0.6 V/nm in the amorphous SiO₂, in r²SCAN. It is one model of many possible local structures.", "method": "Plane-wave PAW DFT in our DFT code, with waves that fade out about a cutoff of 510 eV and end at 561, the one k-point (¼, ¼, ¼) and 0.01 eV of Gaussian smearing. The meta-GGA r²SCAN and the screened hybrid HSE06 each relaxed all the atoms, at a fixed lattice. The learned potential PET-MAD, which knows no charge, relaxed 48 starts of the bare defect and 44 with the passivant, and proposed their forms. Rough neutral single points, and then the relaxed states' orbitals, suggested which charges could be stable with the Fermi level between about -0.8 and 4.2 eV on HSE06's scale below. No charge past ±4 was tried, nor past ±2 in a cell that differs from the clean one only by an O atom or an added H. r²SCAN relaxed the likeliest forms, and any that were built by rule, with the charge +2, +1, 0, −1 or −2 when bare and +1, 0 or −1 with the passivant. In each charge that the bare defect or the passivated one held, it also relaxed any new form among the lowest two that another learned potential found from those forms and 32 or more distortions. For the bare and the passivated defect that search had two rounds, whose starts and forms are counted together, repeats included. The second had more and other distortions, and handed up to twice as many forms to r²SCAN. In the end, in the model of the images, one Gaussian and its dipole were replaced, unless that gave a lower energy, by three Gaussian charges of either sign, at the defect's centre and 4 Å above and below it, which add up to its own and are fitted to the far atoms' potential. The forms were then ranked again. HSE06 relaxed the lowest of them, and further starts. Each charge's lowest state was then solved again with a free spin and a search for lower electronic states. A charge counts only if it stays at the defect, and its periodic images are removed by this study's own solution of Komsa and Pasquarello's model for layered dielectrics. The single points are only of the charges that HSE06 holds. So small a cell can't show a shallow level. A layer's band edges are calculated apart, in the same functional on a k-mesh, and lined up by the potential at its inner atoms. They are the bulk material's, and lack a thin layer's confinement, though a monolayer's are those of the lone sheet. A crystal's have r²SCAN's shift from spin–orbit coupling, which nothing else has, and a glass's lie in the tails of its bands. No energy has vibrations or temperature.", "known_errors": "Against 10 measured activation energies of H₂'s reaction with dangling bonds and of the H's loss, with zero-point terms, HSE06 was 0.35 eV off on average (16% of their size). That missed our marks, but beat predicting no change between like cases. The others' mean misses were: HISS 0.36 eV (17%), r²SCAN 0.39 eV (18%). At the Si and Ge of a channel, its barriers counted from H₂ in the gas were on average 0.33 eV too low (21%), and its energies to free an H atom 0.48 eV too high (18%). Some of the measured barriers count from H₂ dissolved in the oxide, which could move that first error by 0.1 eV (6%) either way. Those are all in Si, SiGe, SiC or SiO₂, and no other material's, passivant's or step's energy was checked. r²SCAN's anharmonic X–H stretches were on average 2.6% from 12 measured ones, some of them on free surfaces. That failed our check, as it did no better between like cases than predicting no change. Against 10 measured levels of dangling bonds at Si and SiC under SiO₂, HSE06 was 0.58 eV off on average (28% of the gap). That failed our check, as it did no better between like cases than predicting no change. On Si its +1/0 levels were on average 0.31 eV too low (28%), and its 0/−1 levels 0.13 eV too high (12%). On SiC those of a C adatom over a second-layer C, which may not be the measured centre, were 2.01 eV too high (62%). Against 46 measured levels of main-group defects in bulk crystals, placed in the middle of such stacks' channels, HSE06 gave a value for 43, and was 0.13 eV off on average (7% of the gap). That missed our marks, but beat predicting no change between like cases. Against 24 measured levels of transition metals placed likewise, HSE06 was 0.18 eV off on average (13% of the gap). That passed our check. Against 9 measured levels in insulators, which are less surely assigned, HSE06 gave a value for 7, and was 0.54 eV off on average (8% of the insulator's calculated gap), mostly too low. That missed our marks, but beat predicting no change between like cases. Against 36 measured valence offsets at insulators, HSE06 was 0.73 eV off on average (36% of their size), mostly too low. That missed our marks, but beat predicting no change between like cases. HSE06's isotropic hyperfine couplings were a median of 22% from 9 measured ones. That missed our marks, but beat predicting no change between like cases. This stack's HSE06 barrier for holes from amorphous InGaZnO₄ into amorphous SiO₂, as a mean over its interfaces, is 0.81 eV (51%) under one laboratory's measurement. A 4×4 k-mesh moved r²SCAN's formation energies of seven defects by up to 0.03 eV (about 1%) in a stack on Si that is 12 Å wide, and a Si vacancy's by 0.18 eV (about 5%) in one of 11 Å. The search for forms had one round unless the method says two, and it can miss a lower one, above all in a glass. After one round, a harder search put some charge over 0.1 eV lower in r²SCAN in 18 of 70 random defects, by 0.55 eV on average (19% of those formation energies) and up to 1.3. After two, a third round did so in 8 of 50 others, by 0.47 eV on average (23% of those formation energies) and up to 1.0. A state with fewer than two unpaired electrons had our DFT code's light search for lower electronic states, and its standard one lowered none of 180 such states. In 139 defects, VASP's r²SCAN levels on the same structures differed by 0.02 eV on average (0.8% of the first layer's HSE06 gap). In 73 cases drawn at random, a wider search from another seed found a passivated form over 0.1 eV lower in r²SCAN for 21, by up to 3.44 eV (74% of its binding energy). In 69 cases, VASP's r²SCAN binding energy on the same structures differed by 0.03 eV on average (0.5%).", "notes": ["The lone interstitial: In HSE06's charge −1 it brings the new bonds In21–O82 and Si166–F246. Charge +1 is lower in part of the gap, with holes in a new bond between two of the stack's anions beside the F.", "Bare: The defect may have further levels in its own layer's wider gap, since a charge whose orbital lies in the bands of amorphous InGaZnO₄ can't be kept on it here.", "Bare: At a level outside the gap of amorphous InGaZnO₄, one of the two charges would in time give its carrier to those bands. It stays at the defect here, since this thin cell's gap is wider or its own atoms hold it.", "With the passivant: None of the other charges that were tried gave HSE06 a deep level in that range. This cell can't show a shallow level.", "With the passivant: The defect may have further levels in its own layer's wider gap, since a charge whose orbital lies in the bands of amorphous InGaZnO₄ can't be kept on it here."], "conventions": "Edges, levels and orbitals count from each functional's own valence edge of amorphous InGaZnO₄, where that layer comes nearest to the bare defect, though a lone interstitial inside that layer counts from the edge at its own place. A built-in field makes that edge vary with depth, which moves any energy that changes the charge. A binding energy is what it takes to remove the passivant, and a reaction energy is negative where passivation gives energy off. An energy at an edge or at mid-gap has the Fermi level there in amorphous InGaZnO₄, and each defect in its lowest held charge. Atoms keep their numbers in the clean stack, added ones follow those, and z runs across the layers. Each near atom is at its periodic image nearest the defect, so a bond may cross the cell's edge. An IAO charge is an atom's charge in our DFT code's intrinsic atomic orbitals.", "band_edges_eV": {"HSE06": {"amorphous InGaZnO₄": {"valence": 0.0, "conduction": 2.62}, "amorphous SiO₂": {"valence": -0.75, "conduction": 6.72}}, "HISS": {"amorphous InGaZnO₄": {"valence": 0.0}, "amorphous SiO₂": {"valence": -0.9, "conduction": 7.64}}, "TASK": {"amorphous InGaZnO₄": {"valence": 0.0, "conduction": 2.47}, "amorphous SiO₂": {"valence": -0.96, "conduction": 7.53}}, "r²SCAN": {"amorphous InGaZnO₄": {"valence": 0.0, "conduction": 1.51}, "amorphous SiO₂": {"valence": -0.78, "conduction": 5.58}}}, "binding_energy_eV": {"against a free F atom": {"with both in charge +1": {"HSE06": 6.97, "HISS": 7.12, "r²SCAN": 7.09}}}, "effect on the gap of amorphous InGaZnO₄": {"bare, it has the charge +2 across the gap, as a fixed charge or an ionised donor; with the passivant, it has the charge +1 across the gap, as a fixed charge or an ionised donor": ["HSE06", "HISS", "r²SCAN"]}, "lowest_held_charges_as_the_Fermi_level_rises_through_that_gap": {"bare": {"HSE06": ["+2"], "HISS": ["+2"], "r²SCAN": ["+2"]}, "passivated": {"HSE06": ["+1"], "HISS": ["+1"], "r²SCAN": ["+1"]}}, "charge_transition_levels_eV": {"bare": {"+1/0": {"HSE06": 3.44, "HISS": 4.24, "TASK": 2.32, "r²SCAN": 2.65}}, "passivated": "No deep level was found."}, "agreement_of_the_functionals": {"spread_of_the_binding_energy_at_mid-gap": "0.62 eV, or 12% of HSE06's binding energy", "all_give_the_reaction_with_the_elements_one_sign": true, "all_give_one_effect_on_the_gap": true}, "bare_at_mid-gap_in_HSE06": [{"charge": "+2", "net_spin_moment_mu_B": 0, "atoms": [{"atom": "Si142", "bonds_angstrom": {"O110": 1.563, "O84": 1.575, "O139": 1.616, "O120": 1.781}, "bond_angles_degrees": [87.8, 107.4, 108.7, 112.1, 114.4, 122.1], "iao_charge": 1.85, "iao_charge_in_the_clean_stack": 1.84}, {"atom": "Si171", "bonds_angstrom": {"O190": 1.586, "O182": 1.609, "O127": 1.624, "O86": 1.634}, "bond_angles_degrees": [105.8, 106.4, 107.1, 107.2, 114.1, 116.5], "iao_charge": 1.84, "iao_charge_in_the_clean_stack": 1.85}, {"atom": "In28", "bonds_angstrom": {"O131": 1.983, "O196": 2.104, "O136": 2.146, "O207": 2.15, "O212": 2.298}, "iao_charge": 1.31, "iao_charge_in_the_clean_stack": 1.3}, {"atom": "O223", "bonds_angstrom": {"Si147": 1.618, "Zn41": 1.896}, "bond_angles_degrees": [106.0], "iao_charge": -1.07, "iao_charge_in_the_clean_stack": -1.01}, {"atom": "In30", "bonds_angstrom": {"O107": 1.973, "O123": 2.055, "O202": 2.069, "O176": 2.077}, "bond_angles_degrees": [86.5, 102.8, 109.3, 110.3, 111.8, 133.8], "iao_charge": 1.33, "iao_charge_in_the_clean_stack": 1.3}, {"atom": "O127", "bonds_angstrom": {"Si157": 1.611, "Si171": 1.624}, "bond_angles_degrees": [158.1], "iao_charge": -0.92, "iao_charge_in_the_clean_stack": -0.91}], "distances_across_the_defect_angstrom": {"Si142–Si171": 5.1}, "new_bonds_angstrom": {"In28–O212": 2.3, "O120–Si142": 1.78, "O127–Si171": 1.62}, "broken_bonds_angstrom": {"In28–O223": 2.95, "In30–O127": 3.21}, "largest_move_of_a_host_atom_angstrom": {"within 5 Å": 1.21, "beyond": 0.64}, "included_correction_for_periodic_images_eV": 0.78}], "passivated_in_HSE06": [{"charge": "+1", "net_spin_moment_mu_B": 0, "atoms": [{"atom": "F246", "bonds_angstrom": {"Si142": 1.566}, "iao_charge": -0.53}, {"atom": "Si142", "bonds_angstrom": {"F246": 1.566, "O84": 1.6, "O110": 1.605, "O139": 1.61}, "bond_angles_degrees": [106.7, 108.8, 109.1, 109.2, 111.0, 112.1], "iao_charge": 1.91, "iao_charge_in_the_clean_stack": 1.84}, {"atom": "Si171", "bonds_angstrom": {"O190": 1.583, "O182": 1.609, "O127": 1.628, "O86": 1.631}, "bond_angles_degrees": [104.0, 106.3, 106.9, 108.4, 112.9, 118.5], "iao_charge": 1.84, "iao_charge_in_the_clean_stack": 1.85}, {"atom": "In28", "bonds_angstrom": {"O131": 1.978, "O196": 2.104, "O136": 2.151, "O207": 2.157, "O212": 2.3}, "iao_charge": 1.3, "iao_charge_in_the_clean_stack": 1.3}, {"atom": "O223", "bonds_angstrom": {"Si147": 1.619, "Zn41": 1.897}, "bond_angles_degrees": [106.1], "iao_charge": -1.07, "iao_charge_in_the_clean_stack": -1.01}, {"atom": "In30", "bonds_angstrom": {"O107": 1.969, "O123": 2.056, "O202": 2.069, "O176": 2.078}, "bond_angles_degrees": [86.5, 103.3, 109.4, 109.8, 111.9, 133.5], "iao_charge": 1.33, "iao_charge_in_the_clean_stack": 1.3}, {"atom": "O127", "bonds_angstrom": {"Si157": 1.604, "Si171": 1.628}, "bond_angles_degrees": [158.2], "iao_charge": -0.92, "iao_charge_in_the_clean_stack": -0.91}], "distances_across_the_defect_angstrom": {"Si142–Si171": 4.31}, "new_bonds_angstrom": {"In28–O212": 2.3, "O127–Si171": 1.63, "Si142–F246": 1.57}, "broken_bonds_angstrom": {"In28–O223": 2.95, "In30–O127": 3.25}, "largest_move_of_a_host_atom_angstrom": {"within 5 Å": 1.23, "beyond": 0.62}, "included_correction_for_periodic_images_eV": 0.11, "near_atoms_angstrom": {"F246": [0.14, 0.11, 0.07], "Si142": [-0.7, 0.72, 1.25], "O84": [-2.27, 0.68, 0.91], "O110": [-0.43, -0.14, 2.58], "O139": [-0.31, 2.27, 1.43], "O190": [-1.02, 0.57, -2.51], "O86": [0.79, -1.5, -2.32], "Si171": [-0.69, -0.96, -2.72], "O182": [-1.75, -1.83, -1.87], "O101": [-0.96, 2.83, -1.46], "Si162": [-1.84, 1.94, -2.49], "Si163": [0.71, -0.76, 3.53], "O186": [-0.19, 3.05], "O206": [1.05, -3.63, -0.75], "O236": [3.7, 0.88, 1.19], "Si148": [1.05, -3.11, -2.27], "Si173": [-3.59, 1.32, 1.57], "O112": [-3.34, 1.73, -1.91], "Si145": [-0.47, 3.3, 2.65], "O107": [0.93, 2.04, -3.96], "O127": [-0.85, -1.19, -4.33], "O131": [-3.72, -3.6], "In30": [0.51, 1.39, -5.77], "Si157": [-0.5, -1.73, -5.79], "Si147": [-2.38, 2.55, -5.57], "O202": [0.24, -0.5, -6.58], "O223": [-2.97, 1.1, -6.01], "In28": [-1.7, -5.57], "O176": [-0.94, 2.73, -6.43], "O136": [-1.91, -2.04], "O123": [1.53, -6.97], "O207": [5.37, -0.58, -5.37], "O212": [-4.13, -3.97, -5.74], "Zn41": [-3.07, 1.12, -7.9], "O196": [-4.3, -1.73, -7.61]}}], "charges_tried_and_not_held_with_the_passivant": {"HSE06": {"0": "an electron lay in the stack's own empty states, wholly or in part"}, "r²SCAN": {"0": "an electron lay in the stack's own empty states, wholly or in part", "−1": "an electron lay in the stack's own empty states, wholly or in part"}}, "run_times": ["r²SCAN relaxation in our DFT code, 61 runs (244 to 246 atoms): 80 to 1,018 s each on 16 vCPUs (AMD EPYC, Intel Xeon).", "search of the defect's forms with the learned potential PET-MAD, 6 runs (244 to 246 atoms): 315 to 590 s each on 16 vCPUs (AMD EPYC).", "r²SCAN single point with a search for lower states in our DFT code, 9 runs (244 to 246 atoms): 123 to 381 s each on 16 vCPUs (AMD EPYC, Intel Xeon).", "r²SCAN rough single points on the proposed forms in our DFT code, 10 runs (244 to 246 atoms): 39 to 169 s each on 16 vCPUs (AMD EPYC, Intel Xeon).", "relaxations with a learned potential, and not DFT, 13 runs (244 to 246 atoms): 5 to 17 s each on one shared H100.", "HSE06 relaxation in our DFT code, 7 runs (244 to 246 atoms): 16 to 58 s each on one H200.", "HSE06 single point with a search for lower states in our DFT code, 7 runs (244 to 246 atoms): 34 to 50 s each on one H200.", "HSE06 relaxation in our DFT code, 4 runs (244 to 246 atoms): 19 to 69 s each on one H100.", "HSE06 single point with a search for lower states in our DFT code, 2 runs (244 atoms): 35 to 39 s each on one H100.", "HSE06 relaxation in our DFT code, 3 runs (245 atoms): 2,436 to 3,296 s each on 16 vCPUs (AMD EPYC, Intel Xeon).", "r²SCAN single point with a search for lower states in our DFT code (244 atoms): 13 s on one H100.", "HISS single point with a search for lower states in our DFT code (244 atoms): 50 s on one H100.", "HISS single point with a search for lower states in our DFT code, 4 runs (244 to 245 atoms): 49 to 61 s each on one H200.", "TASK single point with a search for lower states in our DFT code (244 atoms): 12 s on one H100.", "TASK single point with a search for lower states in our DFT code, 3 runs (244 to 245 atoms): 119 to 302 s each on 16 vCPUs (AMD EPYC, Intel Xeon).", "r²SCAN relaxation in our DFT code (245 atoms): 16 s on one H100."]}